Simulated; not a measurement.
{"formula": "RbCO2N4", "space_group": "C2/c", "property": "large polarons", "method": {"name": "r²SCAN, by Fröhlich's model and Feynman's solution of it, from the band masses, the Born charges and the vibrations at Γ", "program": "dft", "known_error": "In our tests on six simple semiconductors and halides, the electrons' coupling lay within 20% of the value that follows from measurements in five (listed by Devreese, arXiv:cond-mat/0004497) and was half of it in CuCl (whose measured phonon we took from memory), and holes, edges of d or f bands and compounds of Pb, Bi or Po weren't tested."}, "notes": ["Masses are in electron masses, at the polar phonons' energy from each band edge, and α is the Fröhlich coupling. The model leaves out short-range forces, which can trap a carrier whatever its α.", "Here k is in the reciprocal vectors of the cell that is given.", "The remaining notes are on the crystal's structure and ground state.", "The gap in r²SCAN is typically 20 to 30% too narrow, by our tests."], "structure": {"cell": {"a": 9.128, "b": 11.574, "c": 9.222, "beta": 110.91}, "sites": [["Rb", "4e", 0, 0.043, 0.25], ["Rb", "4e", 0, 0.4545, 0.25], ["C", "8f", 0.0996, 0.233, 0.9559], ["O", "8f", 0.1415, 0.3823, 0.584], ["O", "8f", 0.1974, 0.2565, 0.3076], ["N", "8f", 0.0542, 0.1995, 0.5959], ["N", "8f", 0.1513, 0.3395, 0.9378], ["N", "8f", 0.1652, 0.2786, 0.624], ["N", "8f", 0.1976, 0.1437, 0.0178]], "relaxed_in": "r²SCAN", "starting_structure": "a measured one from the Crystallography Open Database"}, "values": {"electron_frohlich_coupling": 16.1, "electron_polaron_binding_meV": null, "electron_polaron_mass_m_e": null, "hole_frohlich_coupling": null, "hole_polaron_binding_meV": null, "hole_polaron_mass_m_e": null, "mean_longitudinal_polar_phonon_meV": 23}, "ground_state": {"method": "r²SCAN", "program": "dft", "energy_above_hull_meV_per_atom": 682, "magnetic_order": "none"}, "notes_on_the_results": {"notes": ["ε∞ is 3.02 and ε₀ is 6.52, and 1/ε∞ − 1/ε₀, as a mean over directions, is 0.187. The longitudinal polar modes that screen most lie between 8 and 167 meV. One mean stands for them only roughly.", "Electrons, at Γ: the conductivity mass is 6.0, and α uses ⟨√m⟩² = 8.7. Summed over the polar modes, α is 16.12, and with a mean phonon of 22 meV the length √(ħ/2mω) is 4.4 Å. The polaron is bound by 676 meV, and its mass is 13000. With the band's anisotropy, the coupling adds to the polaron's mass, to first order, as α = 24.88 would in a round band. By direction and band, the masses run from about 2.0 to 35 or more, so one mass stands for them only roughly. The polaron's binding and mass count as no value, since so strongly coupled a carrier may well trap itself and hop, which a large polaron's model doesn't describe. Many carriers would lie further from the edge than the band was followed, so the conductivity mass and the polaron's mass are rough.", "Holes, at the zone-boundary point k = (0, 1, 0): the conductivity mass is 14, and α uses ⟨√m⟩² = 12, over 2 bands. Summed over the polar modes, α is 19.19, and with a mean phonon of 22 meV the length √(ħ/2mω) is 3.8 Å. The polaron is bound by 918 meV, and its mass is 50000. With the band's anisotropy, the coupling adds to the polaron's mass, to first order, as α = 24.49 would in a round band. The bands' mixing, which is left out, would make the polaron heavier. By direction and band, the masses run from about 2.4 to 110 or more, so one mass stands for them only roughly. The polaron's binding and mass are unsure, since so strongly coupled a carrier may well trap itself and hop, which a large polaron's model doesn't describe. Many carriers would lie further from the edge than the band was followed, so the conductivity mass and the polaron's mass are rough. None of these numbers for the holes counts as a value, since in some directions their band turns back short of the energy at which its mass is fitted, so that the fitted masses jump from one direction to the next, and since in r²SCAN another valley at the zone-boundary point k = (0.5, 0.5, −0.5), or a flat stretch of the band, lies within 0.05 eV of their edge, and the model leaves that out.", "Each band within 0.12 eV of an edge is calculated out to 0.4 Å⁻¹ from it, and interpolated smoothly between the calculated directions. The conductivity mass is from the carriers' mean squared speed in those bands, by Boltzmann's weights. Their kT is set to two fifths of the phonons' energy, so that a parabolic band's current would be carried at that energy.", "For the coupling and the range of masses, a band is taken as a parabola in each direction, which understates α and the polaron's mass where it flattens further out. Where it doesn't reach the phonons' energy, the parabola is fitted where it comes nearest to that, and is rough. In the coupling, a split-off band counts by its Boltzmann factor at 300 K, or is left out if it's over 0.04 eV away and flat in some direction. A polaron's mass is the conductivity mass times the factor that Feynman's whole solution gives for the ellipsoid that best fits its band."]}, "run_times": {"this_property": ["r²SCAN DFPT Γ-point phonons, permittivity and Born charges with their ground state (32 atoms, 36 k-points, further k-points of its own for the field's response): 3.1 min on 16 vCPUs (Intel Xeon).", "r²SCAN DFPT Γ-point phonons with their ground state (32 atoms, 128 k-points): 4.3 min on 16 vCPUs (Intel Xeon).", "r²SCAN single point with band energies, 4 runs (32 atoms, 3×3×3 k-mesh): from 5 s (bands at 13 k-points) to 21 s (bands at 105 k-points) on 16 vCPUs, summing to 61 s.", "r²SCAN single point with band energies (32 atoms, 3×3×3 k-mesh, bands at 169 k-points): 48 s on 16 vCPUs (Intel Xeon).", "Together these used 2.4 vCPU-hours."]}}